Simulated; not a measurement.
{"material": "amorphous Ge₄₆S₃₅Se₁₉", "family": "infrared chalcogenide glasses", "design": {"base": "Ge", "second": "Se", "second_percent": 19, "third": "S", "third_percent": 35, "fourth": null, "fourth_percent": 0}, "nominal_atomic_percent": {"Ge": 46.0, "S": 35.0, "Se": 19.0}, "method": "A learned potential (a NEP) cooled 6 melts of about 100 atoms (starting temperature 1200 K) at 0.7 K/ps, under 0.3 GPa, and another, PET-MAD, annealed them. r²SCAN+rVV10 then relaxed each glass's atoms and volume at 0 K. The melts were cooled under a load, which was chosen to bring six trial glasses near their measured densities. So fast a quench leaves more disorder than a real glass has, and the composition may really crystallise or unmix. VASP then calculated the cells in r²SCAN+rVV10 at one k-point, without spin. A cell counts as relaxed if no force is over 0.15 eV/Å. A learned potential proposes how the ions follow a strain or a field, and directions in which it slides are pinned. That can leave one cell's modulus a fifth too high. The moduli are Voigt's averages, an upper bound. Neighbours are counted within 0.4 Å of the sum of their covalent radii but not across four-membered rings, and their means are over the atoms. The mean bond length averages each kind of bond's median. The formation energy is from the elements' crystals and molecules, whose runs had their own cutoff and k-meshes, with no correction. The electrons' responses are plain r²SCAN's. The spectrum is of independent electrons on a finer mesh, with the empty bands raised by HSE06's shift. Tauc's line is fitted where α is 100,000 to 400,000 per cm. The index is at 1550 nm, from that spectrum alone. The index leaves out the defects' absorption, below the Tauc gap or under 0.25 eV in r²SCAN. A nearly gapless cell's index can be a fifth from the others'.", "check_against_measurements": {"summary": "Against measurements on chalcogenide films and glasses, this method's mean error, and its root-mean-square error in a change, were: density 3% low and 4% (32 cases, and 1 with no value); Young's modulus 14% low and 20% (32 cases); index 7% high and 11% (18 cases); dielectric constant κ 4% high and 24% (8 cases, and 2 with no value); Tauc gap 22% low and 29% (27 cases). Over amorphous materials of all sorts, they were 1% high and 2% for 50 bond lengths, and 1% high and 13% for 53 coordination numbers. Between like materials the Tauc gap did no better than predicting no change. There were too few cases to judge dielectric constant κ. No formation energy or thermal conductivity was compared.", "properties": {"density": {"bar": "met", "least_change_taken_as_resolved": "10%"}, "Young's modulus": {"bar": "missed, with an error in a change of 20%, against a bar of 13% and 44% for predicting no change", "least_change_taken_as_resolved": "22%"}, "refractive index": {"bar": "missed, with an error in a change of 11%, against a bar of 3.5% and 22% for predicting no change", "least_change_taken_as_resolved": "13%"}, "mean bond length": {"bar": "missed, with an error in a change of 2.7% among films, against a bar of 2% and 22% for predicting no change", "least_change_taken_as_resolved": "4%"}, "mean coordination number": {"bar": "missed, with an error in a change of 13% (15% among films), against a bar of 10% and 69% for predicting no change", "least_change_taken_as_resolved": "17%"}}, "failed": {"Tauc gap, between like materials": "an error in a change of 29%, against a bar of 9% and 24% for predicting no change"}}, "remarks": ["Tauc's line is fitted to the cells' mean r²SCAN spectrum of independent electrons, raised by that much, where α is 100,000 to 400,000 cm⁻¹."], "density_g_per_cm3": {"mean": 3.901, "standard_error": 0.028, "cells": 6}, "youngs_modulus_gpa": {"mean": 30.617, "standard_error": 1.359, "cells": 6}, "refractive_index": {"mean": 3.016, "standard_error": 0.04, "cells": 4}, "static_dielectric_constant": {"mean": 16.12, "standard_error": 0.902, "cells": 3}, "tauc_gap_ev": {"mean": 1.101, "standard_error": 0.053, "cells": 4}, "mean_coordination": {"mean": 2.897, "standard_error": 0.012, "cells": 6}, "mean_bond_length_angstrom": {"mean": 2.37, "standard_error": 0.006, "cells": 6}, "formation_energy_ev_per_atom": {"mean": -0.18, "standard_error": 0.005, "cells": 6}, "reuss_lower_bound_on_youngs_modulus_gpa": 28.975, "neighbours": {"Ge": {"Ge": {"number": 0.877, "median_distance_angstrom": 2.552}, "S": {"number": 1.772, "median_distance_angstrom": 2.298}, "Se": {"number": 0.938, "median_distance_angstrom": 2.421}}, "S": {"Ge": {"number": 2.329, "median_distance_angstrom": 2.298}}, "Se": {"Ge": {"number": 2.272, "median_distance_angstrom": 2.421}}}, "spectrum": {"note": "Near and below the gap it includes the defect states that so fast a quench leaves.", "photon_energy_ev": [0.1, 0.6, 1.1, 1.6, 2.1, 2.6, 3.1, 3.6, 4.1], "epsilon_2": [0.0, 0.0, 0.642, 2.708, 3.518, 5.145, 6.447, 7.437, 8.538]}, "notes_on_the_results": {"remarks": ["Cell 1 gave no response to a field. The electrons didn't reach self-consistency.", "HSE06's highest filled and lowest empty levels at Γ, which may be a defect's, lie 1.10, 0.96, 1.08, 1.27 eV apart in the cells. It puts the six levels on each side of the gap 0.42 eV further apart, on average, than r²SCAN does.", "The cells' own indices are 2.962, 2.954, 3.127, 3.016, and those cells' mean density is 3.922 g/cm³."]}, "run_times": ["melt and quench on a learned NEP in LAMMPS, and an anneal on PET-MAD-S 1.6, 6 runs (100 atoms): 1,244 to 1,443 s each on 4 vCPUs (AMD EPYC).", "r²SCAN+rVV10 relaxation in VASP, 6 runs (100 atoms): 300 to 967 s each on 16 vCPUs (AMD EPYC, Intel Xeon).", "r²SCAN response to a field in VASP, with no result: 3,271 s on 16 vCPUs (Intel Xeon).", "r²SCAN+rVV10 elastic constants in VASP, 6 runs (100 atoms): 712 to 1,506 s each on 16 vCPUs (AMD EPYC).", "HSE06 levels in VASP, 4 runs (100 atoms): 129 to 226 s each on 16 vCPUs (AMD EPYC, Intel Xeon).", "r²SCAN optical spectrum in VASP, 4 runs (100 atoms): 447 to 721 s each on 16 vCPUs (AMD EPYC).", "r²SCAN response to a field in VASP, 3 runs (100 atoms): 2,034 to 2,976 s each on 16 vCPUs (AMD EPYC).", "r²SCAN+rVV10 force constants in VASP, 3 runs (100 atoms): 587 to 1,002 s each on 16 vCPUs (AMD EPYC)."]}